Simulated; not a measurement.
{"formula": "C6H10Cl2N2", "space_group": "P-1", "property": "band gap", "method": {"name": "HSE06, without phonons or spin–orbit coupling, but for the values that name the coupling", "program": "dft", "known_error": "In our tests on crystals of molecules or rare-gas atoms, HSE06's gap was 2 to 4.6 eV narrower than our G₀W₀'s and 3.8 narrower than one measured band gap, though 0.3 above one edge of absorption."}, "notes": ["HSE06's band edges were sought on its k-mesh, at points where the ground state's bands lie at or near their edges, and where its own levels pointed to a narrower gap. So a place that symmetry doesn't fix is usually taken from those bands, and is only rough.", "Coordinates of k are in the reciprocal axes of the conventional cell."], "values": {"band_gap_eV": 4.09, "gap_type": "indirect", "valence_top_at": "near k = (0, 0.25, −0.2)", "conduction_bottom_at": "zone-boundary point k = (0, 0.5, 0.5)", "least_direct_gap_eV": 4.13, "least_direct_gap_at": "near k = (−0.1, 0.39, 0.45)", "band_gap_with_spin_orbit_eV": 4.08}, "structure": {"cell": {"a": 7.02, "b": 7.266, "c": 8.76, "alpha": 79.04, "beta": 70.16, "gamma": 69.4}, "sites": [["C", "2i", 0.2007, 0.1285, 0.0816], ["C", "2i", 0.2323, 0.1002, 0.3672], ["C", "2i", 0.2363, 0.0141, 0.236], ["C", "2i", 0.2612, 0.9833, 0.5061], ["C", "2i", 0.2675, 0.8115, 0.2508], ["C", "2i", 0.2947, 0.7013, 0.3923], ["H", "2i", 0.0371, 0.1513, 0.0829], ["H", "2i", 0.1064, 0.4248, 0.1325], ["H", "2i", 0.2042, 0.2569, 0.3651], ["H", "2i", 0.2326, 0.3798, 0.9356], ["H", "2i", 0.2586, 0.0404, 0.6127], ["H", "2i", 0.2693, 0.7401, 0.1522], ["H", "2i", 0.3046, 0.0444, 0.9768], ["H", "2i", 0.3101, 0.709, 0.6226], ["H", "2i", 0.3156, 0.545, 0.4136], ["H", "2i", 0.3727, 0.3201, 0.0714], ["N", "2i", 0.2311, 0.3248, 0.0542], ["N", "2i", 0.2909, 0.7893, 0.5148], ["Cl", "2i", 0.1493, 0.3879, 0.7116], ["Cl", "2i", 0.3656, 0.7048, 0.8513]], "relaxed_in": "r²SCAN+rVV10", "starting_structure": "a measured one from the Crystallography Open Database"}, "ground_state": {"method": "r²SCAN+rVV10", "program": "dft", "energy_above_hull_meV_per_atom": 167, "band_gap_eV": 3.17, "magnetic_order": "none"}, "notes_on_the_results": {"notes": ["The gap with spin–orbit coupling is HSE06's, less the 0.01 eV that the coupling takes from the gap in r²SCAN on this structure.", "The remaining notes are on the crystal's structure and ground state.", "Its volume ends 5% smaller than in the measured structure from which it began. The calculation leaves out thermal and zero-point expansion.", "Another structure of this formula, a measured one (COD 7101077) in space group P-1 too, made of separate Cl and C₆H₁₀N₂ groups whose atoms are bonded differently, lies 20 meV per atom below the crystal."]}, "run_times": {"this_property": ["HSE06 single point with band energies (40 atoms, 18 k-points, bands at 9 k-points): 33 s on 16 vCPUs (Intel Xeon).", "r²SCAN single point, 2 runs (40 atoms): 7 s (24 k-points) and 24 s (120 k-points) on 16 vCPUs (Intel Xeon).", "r²SCAN single point with band energies, 3 runs (40 atoms, 24 k-points): from 12 s (bands at 68 k-points) to 19 s (bands at 106 k-points) on 16 vCPUs (Intel Xeon), summing to 46 s.", "r²SCAN+SOC single point with band energies (40 atoms, 24 k-points, with a search for the band edges over many further k-points): 26 s on 16 vCPUs (Intel Xeon).", "Together these used 36 vCPU-minutes.", "Of these, the runs added for a study of the band edges with spin–orbit coupling (methods run: r²SCAN, r²SCAN+SOC) used 27 vCPU-minutes.", "A calculation may also rest on runs that weren't added for it."]}}